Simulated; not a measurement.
{"formula": "PdPtSe4", "space_group": "P2/m", "property": "relaxed structure and formation energy", "method": {"name": "r²SCAN+rVV10", "program": "dft", "known_error": "On layered crystals in our tests, it missed measured formation enthalpies by 0.08 eV per atom and volumes by 1.9% on average. Its competing phases and elements may have used any of our builds. Put on one zero, their energies agreed within 0.13 meV per atom in nine of ten, but about one magnetic run in fifty ended in another state."}, "notes": ["A learned potential took the relaxation's first steps, and DFT finished it. No distortion of lower symmetry was looked for, except any that an order of spins or orbitals brings, so the crystal may be unstable against one.", "The values with spin–orbit coupling rest on a further run, with no atom moved. All the others leave it out.", "The hull is built from a list of measured and predicted phases of these elements, in the same method. Most of those were relaxed by a learned potential and then loosely by DFT, which in a few left the potential's cell as it was.", "In our tests the cohesive energies of 22 transition metals missed by 0.4 eV per atom on average, and a compound carries its elements' errors in proportion.", "The states at the Fermi level are averaged over about 0.1 eV.", "A label such as Se1 counts that element's sites, in the structure's order.", "The formation energy is relative to fcc Pd (ferromagnetic in r²SCAN+rVV10, unlike the real metal; the moments lower that metal by about 10 meV per Pd atom), fcc Pt and trigonal Se."], "values": {"formation_energy_eV_per_atom": -0.379, "energy_above_hull_meV_per_atom": 4, "cohesive_energy_eV_per_atom": 3.94, "band_gap_eV": 0.0, "states_at_fermi_level_per_eV_per_atom": 0.31, "unenhanced_sommerfeld_coefficient_mJ_per_K2_per_mol_of_atoms": 0.73, "density_g_per_cm3": 8.41, "volume_Å3_per_atom": 20.32, "magnetic_order": "none", "formation_energy_with_spin_orbit_eV_per_atom": -0.375, "band_gap_with_spin_orbit_eV": 0.0, "states_at_fermi_level_with_spin_orbit_per_eV_per_atom": 0.31, "dimensions_of_bonding": 2, "is_polar": false, "nearest_neighbours_Å": {"Pt–Se": 2.5, "Pd–Se": 2.52}, "neighbours": {"Pd": "6 Se (4 at 2.52 and 2 at 2.55 Å) [PdSe₆ octahedron, angles 83 to 97°]", "Pt": "6 Se (2 at 2.50 and 4 at 2.52 Å) [PtSe₆ octahedron, angles 84 to 96°]", "Se1": "2 Pt at 2.52 Å and 1 Pd at 2.55 Å", "Se2": "1 Pt at 2.50 Å and 2 Pd at 2.52 Å"}, "shortest_distances_of_other_pairs_Å": {"Pd–Pd": 3.74, "Pt–Pt": 3.74, "Pd–Pt": 3.75}, "lowest_mixture_of_other_formulas": [{"formula": "PdSe2", "space_group": "P-3m1", "share_of_atoms": 0.5, "formation_energy_eV_per_atom": -0.323, "structure_is_by_analogy": true}, {"formula": "PtSe2", "space_group": "P-3m1", "share_of_atoms": 0.5, "formation_energy_eV_per_atom": -0.443, "structure_is_from": "the Materials Project"}], "energy_above_that_mixture_meV_per_atom": 4}, "structure": {"cell": {"a": 5.013, "b": 3.742, "c": 6.5, "beta": 90.19}, "sites": [["Pd", "1a", 0, 0, 0], ["Pt", "1f", 0, 0.5, 0.5], ["Se", "2m", 0.2608, 0, 0.3375], ["Se", "2n", 0.2549, 0.5, 0.8318]], "relaxed_in": "r²SCAN+rVV10", "before_relaxation": {"source": "a calculated one from the Alexandria database", "space_group": "P2/m", "cell": {"a": 5.051, "b": 3.794, "c": 6.603, "beta": 90.64}, "sites": [["Pd", "1a", 0, 0, 0], ["Pt", "1f", 0, 0.5, 0.5], ["Se", "2m", 0.2607, 0, 0.3409], ["Se", "2n", 0.2513, 0.5, 0.8329]]}}, "notes_on_the_results": {"notes": ["Through its 6 Se, Pd shares edges with 2 Pd and 4 Pt. Through its 6 Se, Pt shares edges with 4 Pd and 2 Pt.", "The strongest bonds, judged by their lengths, form layers, and the shortest contact between those is Se–Se at 3.19 Å.", "The PdSe₂ in the mixture lies 9 meV per atom below a measured form, which is in space group Pbca (COD 1539273).", "Another structure of this formula, one from Alexandria in space group C2/m, lies 1 meV per atom below the crystal, which counts as a tie, and has nearly the same volume.", "No lower state came from starting with parallel or opposed spins."]}, "run_times": {"relaxation_and_ground_state": ["The learned potential PET-MAD, first guess at the structure, which DFT may not use (6 atoms): 14 s on 4 vCPUs (AMD EPYC).", "r²SCAN+rVV10 single point, 4 runs (6 atoms): from 9 s (72 k-points, spin-polarised) to 11 s (294 k-points, light settings) on 4 vCPUs (AMD EPYC), summing to 40 s.", "r²SCAN+rVV10 single point, 8 runs (spin-polarised, light settings): from 7 s (6 atoms, 280 k-points) to 14 s (12 atoms, 144 k-points) on 16 vCPUs (AMD EPYC), summing to 86 s.", "r²SCAN+rVV10 relaxation, 2 runs (6 atoms): 16 s (280 k-points, 9 steps) and 21 s (672 k-points, 6 steps) on 16 vCPUs (AMD EPYC).", "r²SCAN+rVV10 single point with band energies (6 atoms, 336 k-points, bands at 484 k-points): 9 s on 16 vCPUs (AMD EPYC).", "r²SCAN+rVV10 single point with density of states (6 atoms, 160 k-points, 1,280-point k-mesh for the density of states): 10 s on 16 vCPUs (AMD EPYC).", "r²SCAN+rVV10+SOC single point with density of states (6 atoms, 160 k-points, 1,280-point k-mesh for the density of states): 28 s on 16 vCPUs (AMD EPYC).", "Together these used 49 vCPU-minutes."]}}